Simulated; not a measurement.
{"formula": "Ba2Sr2Bi2O", "space_group": "I4/mmm", "property": "electronic permittivity and Born charges", "method": {"name": "HSE06 perturbation theory, with the ions held, on the structure from r²SCAN+rVV10", "program": "dft", "known_error": "In our tests of HSE06 on 19 crystals without moments, the electronic permittivity was typically 2% from the measured one, and at worst 35% too low."}, "notes": ["The indices and the reflectance, at normal incidence, hold well below the gap and above the vibrations, and the polarisability is by Clausius and Mossotti's relation. A single permittivity is a mean over directions, and the single index and the reflectance follow from the mean electronic permittivity. The principal indices are listed lowest first, and the birefringence is their spread.", "Tensors have x along a and y in the plane of a and b, and a Born tensor is that of the atom at its site's listed position, with a row for each direction of the field.", "The structure's stability wasn't tested in HSE06.", "The remaining notes are on the crystal's structure and ground state.", "The ground state's two gaps alone don't show whether spin–orbit coupling has inverted the bands.", "Without spin–orbit coupling, the gap in r²SCAN+rVV10 of a compound of Pb, Bi or Po can be far wider than the real one, as it is in PbTe and Bi₂Te₃.", "With spin–orbit coupling a gap in r²SCAN+rVV10 is usually too narrow, unless the bands are inverted, so it needn't be nearer the real one than the gap without."], "caution": "Some of these results are doubtful; see the notes after them.", "structure": {"cell": {"a": 5.103, "c": 18.11}, "sites": [["Ba", "4e", 0, 0, 0.1662], ["Sr", "4c", 0, 0.5, 0], ["Bi", "4e", 0, 0, 0.3664], ["O", "2a", 0, 0, 0]], "relaxed_in": "r²SCAN+rVV10", "starting_structure": "a calculated one, made by putting other elements into a structure from the Materials Project or the Crystallography Open Database and relaxing it with the learned potential PET-OMat"}, "values": {"electronic_permittivity": 8.26, "refractive_index": 2.87, "principal_refractive_indices": [2.732, 2.942, 2.942], "birefringence": 0.211, "reflectance_below_the_gap": 0.234, "electronic_polarisability_Å3_per_formula_unit": 39.8, "electronic_permittivity_tensor": [[8.66, 0, 0], [0, 8.66, 0], [0, 0, 7.46]], "born_charges_e": [{"site": "Ba", "mean": 2.52, "tensor": [[2.63, 0, 0], [0, 2.63, 0], [0, 0, 2.3]]}, {"site": "Sr", "mean": 2.28, "tensor": [[2.68, 0, 0], [0, 1.98, 0], [0, 0, 2.18]]}, {"site": "Bi", "mean": -3.19, "tensor": [[-3.29, 0, 0], [0, -3.29, 0], [0, 0, -2.97]]}, {"site": "O", "mean": -3.23, "tensor": [[-3.34, 0, 0], [0, -3.34, 0], [0, 0, -3.02]]}]}, "ground_state": {"method": "r²SCAN+rVV10", "program": "dft", "energy_above_hull_meV_per_atom": 0, "magnetic_order": "none"}, "notes_on_the_results": {"notes": ["Where the gap without exact exchange is narrow or closed, as it is here, HSE06's electronic permittivity can be far off.", "Spin–orbit coupling more than halves the gap in r²SCAN+rVV10, so these values, which leave it out, may be far off."]}, "run_times": {"this_property": ["HSE06 single point (7 atoms, 36 k-points): 13 s on 16 vCPUs (AMD EPYC).", "HSE06 DFPT permittivity and Born charges with their ground state (7 atoms, 36 k-points, 2,048-point k-mesh for the field's response in a reduced basis, 4,000-point k-mesh for the sum of the electric susceptibility, 18-point k-mesh for the exact exchange in that response): 25 min on 32 vCPUs (AMD EPYC).", "Together these used 13 vCPU-hours."]}}